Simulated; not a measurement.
{"formula": "NaCaMn2(HPO4)2(PO4)", "space_group": "C2/c", "property": "surface energy and band edges", "of": {"face": "(1 0 -1)", "termination": "O (out of MnPO2), with O at 0.97 Å, MnPO (out of MnPO2) at 1.20 Å and O at 1.56 Å beneath it as cut"}, "method": {"name": "r²SCAN+U (U = 1.7 eV on Mn) on a slab, with HSE06 for the band edges that are marked so", "program": "dft", "known_error": "Magnets with a gap are untested, and on ten faces of other crystals ionisation energies were on average 0.8 eV too low in r²SCAN and 0.4 eV off in HSE06, and up to 1.7 and 1.1 too low. No slab in those tests had a U."}, "notes": ["The slab was started in the crystal's magnetic order, and no other was tried at the face.", "The band edges are the crystal's own, and leave out the face's states in the gap.", "The moments are sizes, for each element's outermost atoms, however deep those lie. Each is within a sphere whose radius is about 0.4 of its atom's shortest bond, so a change in that bond at the face changes the value by that alone.", "The cut isn't flat, but goes round some atoms.", "The cut breaks 8.5 Mn–O (2.17 to 2.23 Å), 5.6 Na–O (2.59 to 2.97 Å) and 2.8 Ca–O (2.35 Å) bonds per nm², for the two new faces together.", "With a U, the d or f electrons at a face may have several states, and no other was sought.", "The slab is bare and stoichiometric. A learned potential (PET-OMat) chose its cut and starting positions, from which r²SCAN+U relaxed it, with its middle held. A reconstruction may have been missed.", "The remaining notes are on the crystal's structure and ground state.", "In our tests on oxides of divalent Mn or Ni, the gap in r²SCAN with a U was mostly too narrow, by up to 1.8 eV.", "r²SCAN+U can choose the wrong magnetic order, or give one to a crystal that really has none."], "caution": "Some of these results are doubtful; see the notes after them.", "structure": {"cell": {"a": 12.523, "b": 12.452, "c": 6.719, "beta": 115.32}, "sites": [["Na", "4e", 0, 0.052, 0.25], ["Ca", "4e", 0, 0.7131, 0.25], ["Mn", "8f", 0.2184, 0.1631, 0.6408], ["H", "8f", 0.1265, 0.5006, 0.8008], ["P", "4e", 0, 0.3099, 0.25], ["P", "8f", 0.2133, 0.1038, 0.1149], ["O", "8f", 0.0451, 0.2373, 0.4565], ["O", "8f", 0.0984, 0.3821, 0.2411], ["O", "8f", 0.1487, 0.0021, 0.5939], ["O", "8f", 0.1527, 0.4223, 0.8402], ["O", "8f", 0.1601, 0.1691, 0.902], ["O", "8f", 0.2171, 0.1704, 0.3082]], "relaxed_in": "r²SCAN+U (U = 1.7 eV on Mn)", "starting_structure": "a measured one from the Crystallography Open Database", "slab": {"atoms": 252, "thickness_A": 20.0, "surface_cell": {"a": 11.4, "b": 12.45, "gamma": 90.0}}}, "values": {"surface_energy_J_per_m2": 0.64, "ionisation_energy_eV": 6.3, "electron_affinity_eV": 2.04, "ionisation_energy_hse06_eV": 7.01, "electron_affinity_hse06_eV": 1.72, "gap_at_face_eV": 3.8, "filled_surface_states_above_valence_top_eV": 0.13, "empty_surface_states_below_conduction_bottom_eV": 0.33, "tensile_surface_stress_averaged_over_directions_N_per_m": 1.0, "outer_atoms_move_out_from_slab_middle_A": {"O": -0.27}, "moment_within_spheres_of_topmost_atoms_μB": {"Mn": 4.04}, "their_moment_within_spheres_in_the_crystal_μB": {"Mn": 4.27}}, "ground_state": {"method": "r²SCAN+U", "program": "dft", "energy_above_hull_meV_per_atom": 0, "magnetic_order": "antiferromagnetic"}, "notes_on_the_results": {"notes": ["Relaxing moves H atoms by up to 3.4 Å, so the values are of a face that has rearranged, and may no longer end as it was cut."]}, "run_times": {"this_property": ["The learned potential PET-OMat, first guess at the structure, which DFT may not use (84 atoms): 18 s on 4 vCPUs (AMD EPYC).", "The learned potential PET-OMat, screening and relaxations of candidate slabs, 5 runs: from 9 s (at most 96 atoms) to 28 min (at most 200 atoms, 6 faces) on 16 vCPUs (AMD EPYC), summing to 49 min.", "r²SCAN+U relaxation in a fixed cell, 10 runs (spin-polarised, cell with vacuum): from 1.7 min (84 atoms, 6 k-points, 7 steps) to 16 min (168 atoms, 4 k-points, 24 steps) on 16 vCPUs (Intel Xeon), summing to 66 min.", "r²SCAN+U single point, 18 runs (spin-polarised): from 23 s (84 atoms, 4 k-points, cell with vacuum) to 8.7 min (252 atoms, 6 k-points, cell with vacuum) on 16 vCPUs, summing to 45 min.", "r²SCAN+U single point with band energies, 7 runs (spin-polarised): from 11 s (84 atoms, 6 k-points, bands at 1 k-point) to 20 min (252 atoms, 4 k-points, bands at 12 k-points, cell with vacuum) on 16 vCPUs, summing to 62 min.", "HSE06 single point (84 atoms, 4 k-points, spin-polarised): 27 s on 32 vCPUs (AMD EPYC).", "HSE06 single point, 5 runs (spin-polarised, cell with vacuum): from 3.3 min (84 atoms, 4 k-points) to 16 min (168 atoms, 2 k-points) on 16 vCPUs (Intel Xeon), summing to 41 min.", "Together these used 70 vCPU-hours.", "These runs were for 5 cuts of its faces together."]}}